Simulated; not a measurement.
{"formula": "Ba3Ga2ZrO8", "space_group": "P-3m1", "property": "band gap", "method": {"name": "HSE06, without phonons or spin–orbit coupling, but for the values that name the coupling", "program": "dft"}, "values": {"band_gap_eV": 5.42, "gap_type": "indirect", "valence_top_at": "K", "conduction_bottom_at": "Γ", "least_direct_gap_eV": 5.46, "least_direct_gap_at": "Γ", "band_gap_with_spin_orbit_eV": 5.42}, "structure": {"cell": {"a": 5.83, "c": 7.465}, "sites": [["Ba", "1a", 0, 0, 0], ["Ba", "2d", "1/3", "2/3", 0.3352], ["Ga", "2d", "1/3", "2/3", 0.7774], ["Zr", "1b", 0, 0, 0.5], ["O", "2d", "1/3", "2/3", 0.0143], ["O", "6i", 0.1661, 0.8339, 0.6682]], "relaxed_in": "r²SCAN", "starting_structure": "a calculated one from the Alexandria database"}, "ground_state": {"method": "r²SCAN", "program": "dft", "energy_above_hull_meV_per_atom": 44, "band_gap_eV": 4.49, "magnetic_order": "none"}, "notes_on_the_results": {"notes": ["Spin–orbit coupling doesn't change the gap in r²SCAN on this structure, and so is taken not to change HSE06's."], "on_the_method": {"known_error": "In our tests on crystals other than halides to which it gave 4 to 6 eV, HSE06 missed 14 measured band gaps by 0.4 eV on average, nearly always too narrow, and 28 edges of absorption by as much, either way."}}, "run_times": {"this_property": ["HSE06 single point with band energies (14 atoms, 36 k-points, bands at 3 k-points): 17 s on 16 vCPUs (AMD EPYC).", "r²SCAN+SOC single point with band energies (14 atoms, 48 k-points, with a search for the band edges over many further k-points): 19 s on 16 vCPUs (Intel Xeon).", "Together these used 9.6 vCPU-minutes.", "Of these, the runs added for a study of the band edges with spin–orbit coupling (methods run: r²SCAN+SOC) used 5.1 vCPU-minutes.", "A calculation may also rest on runs that weren't added for it."]}}